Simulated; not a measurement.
{"formula": "HfZn2", "space_group": "P6_3/mmc", "property": "electric field gradients and quadrupole couplings", "method": {"name": "r²SCAN", "program": "dft", "known_error": "In our tests on 74 crystals, none a known magnet or with a U, 83 quadrupole couplings lay typically 10% from the measured ones, but small ones can be far off, and in four salts with nearly degenerate d orbitals Fe's Mössbauer splittings were mostly 1.6 to 3 times too large."}, "notes": ["The gradients are for atoms at rest. Vzz is the tensor's principal value of largest size. A coupling is the size of eQVzz/h, for the isotope's tabulated quadrupole moment Q (Stone, IAEA, INDC(NDS)-0833, 2021). A site's number counts its element's sites in the structure's order.", "Spin–orbit coupling is left out, which can move the gradients at and beside Hf. In our tests it moved some heavy elements' by next to nothing, and Bi's in Bi₂Se₃ by over half.", "The gradients are those of the magnetic state, whose order, uneven filling of the orbitals or slight distortion can give a site a gradient or an asymmetry that the structure's symmetry forbids. Where it makes a site's atoms differ, the largest is given. An NQR line leaves out the hyperfine field of that order, which would split it.", "The remaining notes are on the crystal's structure and ground state.", "r²SCAN can give a metal moments that are too large, or that the real one lacks, and can choose the wrong order."], "caution": "Some of these results are doubtful; see the notes after them.", "structure": {"cell": {"a": 5.163, "c": 16.761}, "sites": [["Hf", "4e", 0, 0, 0.0921], ["Hf", "4f", "1/3", "2/3", 0.1562], ["Zn", "4f", "1/3", "2/3", 0.627], ["Zn", "6g", 0.5, 0, 0], ["Zn", "6h", 0.8384, 0.6768, 0.25]], "relaxed_in": "r²SCAN", "starting_structure": "a calculated one from the Materials Project"}, "values": {"sites": {"Hf1": {"Vzz_1e21_V_per_m2": null}, "Hf2": {"Vzz_1e21_V_per_m2": null}, "Zn1": {"Vzz_1e21_V_per_m2": 3.21, "asymmetry": 0.0, "Vzz_axis": "along c", "isotope": "67Zn", "quadrupole_coupling_size_MHz": 9.46, "highest_NQR_line_MHz": 2.84}, "Zn2": {"Vzz_1e21_V_per_m2": 4.18, "asymmetry": 0.1, "Vzz_axis": "at 35° to its shortest bond (to Zn)", "isotope": "67Zn", "quadrupole_coupling_size_MHz": 12.3, "highest_NQR_line_MHz": 3.69}, "Zn3": {"Vzz_1e21_V_per_m2": 3.27, "asymmetry": 0.12, "Vzz_axis": "at right angles to c", "isotope": "67Zn", "quadrupole_coupling_size_MHz": 9.65, "highest_NQR_line_MHz": 2.89}}}, "ground_state": {"method": "r²SCAN", "program": "dft", "energy_above_hull_meV_per_atom": 0, "magnetic_order": "ferromagnetic"}, "notes_on_the_results": {"notes": ["In 10²¹ V/m², Vzz comes out as −0.16 (asymmetry 0.00) at Hf1 and +0.32 (asymmetry 0.00) at Hf2. That isn't given as a value, since it changes much with the k-points."]}, "run_times": {"this_property": ["r²SCAN single point with electric field gradients, 2 runs (24 atoms, spin-polarised): 71 s (300 k-points) and 2.6 min (588 k-points) on 16 vCPUs (AMD EPYC)."]}}